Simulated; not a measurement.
{"formula": "MgIn15Sn4", "space_group": "P4/mmm", "property": "Bader charges", "method": {"name": "r²SCAN, with Bader's analysis of the density", "program": "our DFT code", "known_error": "In our tests on over 100 crystals, our DFT code's and VASP's mean charges of an element differed by 0.01 e in the median, and by about 0.3 e at most, in perchlorates, where our DFT code's match a calculation with all the electrons."}, "notes": ["Sites are numbered by element in the order of the structure's list, and are given only where an element's atoms differ by 0.05 e or more.", "A Bader charge is not an oxidation state: in a salt it's usually smaller, and in an alloy it also counts how the atoms share the space.", "Our own script averages the atoms' charges, and gives any maximum of the density on a bond between two like atoms of a non-metal or metalloid to those atoms.", "Electrons between the atoms, as in an electride, count as an atom's unless the density has a maximum there.", "The values leave out spin–orbit coupling.", "The remaining notes are on the crystal's structure and ground state.", "r²SCAN puts grey tin, the reference for Sn, about 0.1 eV per atom too far below white tin, the metal (against the real difference in Mehl et al., arXiv:2010.07168). So a metal's formation energy can be about 0.1 eV too high for each Sn atom, as our fit to measured intermetallics also finds, with a wide scatter. That changes its energy above the hull only where elemental Sn is a competing phase."], "structure": {"cell": {"a": 4.489, "c": 25.995}, "sites": [["Mg", "1a", 0, 0, 0], ["In", "1c", 0.5, 0.5, 0], ["In", "2e", 0, 0.5, 0.5], ["In", "2h", 0.5, 0.5, 0.1892], ["In", "2h", 0.5, 0.5, 0.3947], ["In", "4i", 0, 0.5, 0.0928], ["In", "4i", 0, 0.5, 0.2959], ["Sn", "2g", 0, 0, 0.199], ["Sn", "2g", 0, 0, 0.4012]], "relaxed_in": "r²SCAN", "starting_structure": "a calculated one from the Alexandria database"}, "values": {"mean_charges_e": {"Mg": 1.41, "In": -0.05, "Sn": -0.15}, "charges_of_unlike_sites_e": {"In1": -0.63, "In2": 0.04, "In3": 0.08, "In4": 0.09, "In5": -0.19, "In6": 0.04}, "mean_basin_volumes_Å3": {"Mg": 8.7, "In": 26.7, "Sn": 28.9}}, "ground_state": {"method": "r²SCAN", "program": "our DFT code", "energy_above_hull_meV_per_atom": 69, "magnetic_order": "none"}, "run_times": {"this_property": ["Our DFT code, r²SCAN single point with Bader charges (20 atoms, 484 k-points): 32 s on 16 vCPUs (Intel Xeon)."]}}